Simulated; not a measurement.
{"formula": "Sr3(PO4)2", "space_group": "R-3m", "property": "point defect", "of": {"defect": "Li on Sr's site", "site": ["Sr", "6c", 0, 0, 0.2066]}, "method": {"name": "DD-RSH-CAM supercell at one k-point, with the atoms held where r²SCAN left them after a search in PBEsol, and corrected for its size", "program": "VASP 6.6.1, with our DFT code for the band gap and the permittivities, and pydefect 0.10.1 for the correction", "known_error": "Four deep acceptors' levels were 0.4 to 1.2 eV deeper than measured."}, "notes": ["Charges from +1 to −1 were calculated, in a supercell of 78 atoms whose images lie 10.6 Å apart. There, at one mean-value k-point, away from Γ, VASP relaxed twelve defect structures with PBEsol, and then, with r²SCAN, the best at each charge that the defect held. A relaxation stops, often at its first step in the second functional, once it is predicted to gain under 4 meV more in the first or 8 meV in the second, and that gain is counted. One that runs out of steps may have up to 50 meV left. The size correction (after Kumagai and Oba) uses a static permittivity of 8.3 to 19.8 by axis. Of two sites it is on the one that is lowest at a charge of −1, by 0.76 eV in PBEsol. Its other charges were started only there, and on another site its levels may differ.", "Only the nearest neighbours are listed, so longer bonds may be left out.", "In our tests on nine oxides of Zn, Cd or main-group metals, DD-RSH-CAM's gap was always wider than the measured one, by 0.7 eV on average. So this gap may be too wide, and levels may lie nearer one edge or both than is given.", "The remaining notes are on the crystal's structure and ground state.", "The gap in r²SCAN is typically 20 to 30% too narrow, by our tests."], "caution": "Some of these results are doubtful; see the notes after them.", "structure": {"cell": {"a": 5.391, "c": 19.821}, "sites": [["Sr", "3a", 0, 0, 0], ["Sr", "6c", 0, 0, 0.2066], ["P", "6c", 0, 0, 0.4067], ["O", "6c", 0, 0, 0.3294], ["O", "18h", 0.156, 0.844, 0.5668]], "relaxed_in": "r²SCAN", "starting_structure": "a measured one from the Crystallography Open Database"}, "values": {"host_band_gap_eV": 9.58, "stable_charges": [0, -1], "further_charges_may_be_stable": true, "transition_levels": [{"charges": "0/-1", "above_valence_band_eV": 2.02, "below_conduction_band_eV": 7.56}]}, "ground_state": {"method": "r²SCAN", "program": "our DFT code", "energy_above_hull_meV_per_atom": 0, "magnetic_order": "none"}, "notes_on_the_results": {"notes": ["VASP then ran DD-RSH-CAM on three of the defect's structures and on the perfect cell, with the atoms held. Those are the states that were stable in r²SCAN or might become so, and the hybrid hasn't tested any other charge. The valence-band top is the perfect cell's highest level, moved by r²SCAN's step from its k-point to the true top, and the gap of 9.6 eV is DD-RSH-CAM's by our DFT code. DD-RSH-CAM's share of exact exchange falls from 100% at short range to 34% at long range, which is the inverse of the crystal's electronic permittivity, and is half way between at 0.3 Å.", "As the Fermi level rises through the gap, the defect's charge goes from 0 to −1. (0/−1) lies 2.02 eV above the valence-band top and 7.56 eV below the conduction-band bottom. No positive state was found to be stable in the gap (but no starting structure put a second hole into the first one's distortion).", "Counting from the valence-band top, the study from r²SCAN's energies, in HSE06's gap of 7.4 eV, has (0/−1) at 1.38 eV. That puts (0/−1) 6.06 eV below HSE06's conduction-band bottom. That study's energy at a charge of 0 isn't plain r²SCAN's, whose self-interaction tends to spread a carrier. The trapped hole's energy is taken from its orbital, as calculated in the same structure without that carrier.", "At a charge of −1, it has 5 O at 1.85 to 2.88 Å, where Sr had 10 O at 2.44 to 2.75 Å (of which 5 O are now 3.27 to 3.89 Å away), and lies 1.1 Å off the site. At a charge of 0, with one unpaired electron and 87% of the atoms' spin on two O, it has 5 O at 1.83 to 2.90 Å, where Sr had 10 O at 2.44 to 2.75 Å (of which 5 O are now 3.23 to 3.92 Å away), and lies 1.1 Å off the site.", "At a charge of +1, DD-RSH-CAM leaves a force of 1.6 eV/Å, net of any in the perfect cell, on an atom of a localised state that misses being stable by 0.13 eV, so that state might gain up to some tenths of an eV by relaxing. With self-interaction taken out, the study in r²SCAN traps a hole 1.38 eV from the valence-band top, at a charge of 0. Methods can differ by half an eV or more on such a carrier, even on one structure."]}, "run_times": {"this_property": ["Our DFT code, r²SCAN DFPT permittivity and Born charges with their ground state (13 atoms, 108 k-points, further k-points of its own for the field's response): 9 s on 16 vCPUs (AMD EPYC).", "Our DFT code, RPA@r²SCAN dielectric matrix at one q-point with its ground state (13 atoms, 4 k-points, 694 empty bands, 150 eV screening cutoff): 8 s on 16 vCPUs (AMD EPYC).", "Our DFT code, DD-RSH-CAM single point (13 atoms, 36 k-points): 19 s on 16 vCPUs (AMD EPYC).", "Our DFT code, DD-RSH-CAM's screened stand-in single point with band energies (13 atoms, 36 k-points, bands at 3 k-points): 21 s on 16 vCPUs (AMD EPYC).", "Our DFT code, r²SCAN single point (13 atoms, 108 k-points): 6 s on 4 vCPUs (AMD EPYC).", "Our DFT code, HSE06 single point with band energies (13 atoms, 36 k-points, bands at 3 k-points): 30 s on 16 vCPUs (AMD EPYC).", "Our DFT code, r²SCAN single point with band energies (13 atoms, 128 k-points, bands at 4 k-points): 10 s on 4 vCPUs (AMD EPYC).", "Our DFT code, r²SCAN DFPT Γ-point phonons, permittivity and Born charges with their ground state (13 atoms, 108 k-points, further k-points of its own for the field's response): 18 s on 16 vCPUs (AMD EPYC).", "pydefect, finite-size charge corrections, 25 runs: 2 to 3 s each on 4 vCPUs (AMD EPYC), summing to 63 s.", "Its runs, timed or not, include those on the perfect crystal, and the semilocal search for the defect's structures."]}}